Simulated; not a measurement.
{"formula": "TbSnGe", "space_group": "Cmcm", "property": "optical response and colour of a metal", "method": {"name": "r²SCAN", "program": "our DFT code", "known_error": "In our tests on 21 metals, its reflectance near 633 nm missed the measured one by 4 percentage points in the median, but by 19 to 28 in copper, TiN and AuAl₂, and in an earlier test by 38 in VN."}, "notes": ["The spectrum is that of independent particles, without local fields or spin–orbit coupling. The free electrons' damping isn't calculated, but taken as 0.1 eV. The transitions between bands are smeared by 0.1 eV, and their lifetimes, which would smooth peaks and dips, are left out.", "A reflectance is a flat surface's at normal incidence, and the colour is that of its mirror reflection in daylight. They and ε are means over polarisations. The film is free-standing and has that mean ε, and the sunlight is AM1.5G. The sphere is far smaller than the wavelength, and a value for a range is a mean over photon energy. The dip is the lowest clear local minimum from 390 to 750 nm, and its place is only rough.", "The 4f electrons of Tb are held in the core, so every transition from or to them is missing.", "The lowest plasmon is taken as the first energy at which ε₁ rises through zero with an ε₂ under 2, or under 5 if that zero is sharp. The strongest peak of energy loss can lie far higher. Over 8 eV ε₁ often grazes zero, so the plasmon can be many eV wide, and another zero could have counted. Its energy hasn't been tested against measurement.", "The remaining notes are on the crystal's structure and ground state.", "Tb is calculated as trivalent, with its 4f electrons held in the core, so their moment and levels are left out. Its PAW file is pslibrary's, regenerated with an added f projector that was set by agreement with VASP.", "The ground state's values with spin–orbit coupling are our DFT code's without it, plus the changes that VASP finds in r²SCAN, since our DFT code can't add it with our PAW files that hold 4f electrons in the core."], "values": {"unscreened_plasma_energy_of_free_electrons_eV": 5.23, "least_unscreened_plasma_energy_over_polarisations_eV": 3.23, "polarisation_of_plasmon_and_onset": "along c", "lowest_plasmon_eV": 14.82, "interband_onset_eV": null, "reflectance_percent": {"450 nm": 47, "550 nm": 50, "633 nm": 55, "650 nm": 55}, "permittivity_at_633_nm": {"ε1": -1.7, "ε2": 18}, "dip_in_reflectance": {"wavelength_nm": 460, "reflectance_percent": 47}, "interband_ε2": {"0.5 eV": 58, "0.75 eV": 36, "1 eV": 21, "1.25 eV": 20, "1.5 eV": 20, "2 eV": 16, "3 eV": 16, "5 eV": 9.7}, "plasmonic_quality_−ε1/ε2_at_633_nm": 0.1, "colour_CIELAB": {"L*": 76, "a*": 2, "b*": 3, "C*": 4}, "sunlight_absorbed_by_an_opaque_piece_percent": 41, "daylight_through_a_10_nm_film_percent": 28, "width_of_hyperbolic_range_eV": 0.0, "absorption_of_a_small_sphere_in_water_um2_per_um3": {"400 to 700 nm": 16, "700 to 1350 nm": 5.8}, "mean_interband_ε2_from_800_to_2500_nm": 29}, "structure": {"cell": {"a": 4.249, "b": 16.724, "c": 4.033}, "sites": [["Tb", "4c", 0, 0.0959, 0.25], ["Sn", "4c", 0, 0.7441, 0.25], ["Ge", "4c", 0, 0.4503, 0.25]], "relaxed_in": "r²SCAN", "starting_structure": "a calculated one from the Materials Project"}, "ground_state": {"method": "r²SCAN", "program": "our DFT code", "energy_above_hull_meV_per_atom": 0, "magnetic_order_without_4f_moments": "none"}, "notes_on_the_results": {"notes": ["The free electrons' plasma energy is 5.23 eV (5.4 along a, 3.2 along b and 6.5 along c). The plasmon is given for light polarised along c, where the crystal conducts best. That polarisation's ε₁ first rises through zero at 2.15 eV, but with an ε₂ of 15 that is too damped to count as a plasmon. The lowest zero that is sharp, or has little loss, is the plasmon at 14.82 eV.", "For light polarised along c, the ε₂ of the transitions between bands is already over 1 at 0.3 eV, the lowest energy that is looked at, so no onset is given. A clear window, in which it stays under 1 just above the plasmon, is looked for only where the plasmon lies under 5 eV.", "At 633 nm, by axis, ε is −5.3 + 17i along a, 5.3 + 19i along b and −5.0 + 16i along c. Depending on the polarisation, it reflects 58% along a, 49% along b and 57% along c, a contrast of 9 points.", "The absorption of a small sphere of it in water has no strong, clear peak between 0.5 and 5 eV, but rises to 55 μm² per μm³ by 5 eV. The sphere's plasmon needs ε₁ near −3.5 and a small ε₂.", "From 0.87 eV to 2.82 eV, ε₁ is negative for one polarisation and positive for another, and that is the widest of several such stretches. But to count as hyperbolic it has to be larger in size than ε₂ in both, and no such range is 0.05 eV wide. Within that stretch it comes nearest at 1.76 eV, where ε is −5.4 + 17i along a, 6.0 + 18i along b and −5.1 + 17i along c."]}, "run_times": {"this_property": ["Our DFT code, r²SCAN single point with independent-particle optics (6 atoms, 432 k-points, 51 empty bands): 12 min on 4 vCPUs (AMD EPYC)."]}}